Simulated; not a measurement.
{"formula": "Li2PdP2O7", "space_group": "Imma", "property": "Bader charges", "method": {"name": "r²SCAN, with Bader's analysis of the density", "program": "our DFT code", "known_error": "In our tests on over 100 crystals, our DFT code's and VASP's mean charges of an element differed by 0.01 e in the median, and by about 0.3 e at most, in perchlorates, where our DFT code's match a calculation with all the electrons."}, "notes": ["Sites are numbered by element in the order of the structure's list, and are given only where an element's atoms differ by 0.05 e or more.", "A Bader charge is not an oxidation state: in a salt it's usually smaller, and in an alloy it also counts how the atoms share the space.", "Our own script averages the atoms' charges, and gives any maximum of the density on a bond between two like atoms of a non-metal or metalloid to those atoms.", "The remaining notes are on the crystal's structure and ground state.", "In our tests on compounds of Rh, Ir, Pd, Pt or Au with oxygen or a halogen, the gap in r²SCAN was typically 30 to 50% narrower than HSE06's, which may itself be too wide."], "values": {"mean_charges_e": {"Li": 0.91, "Pd": 0.95, "P": 3.87, "O": -1.5}, "charges_of_unlike_sites_e": {"O1": -1.6, "O2": -1.58, "O3": -1.44}, "mean_basin_volumes_Å3": {"Li": 3.3, "Pd": 17.3, "P": 2.8, "O": 16.7}}, "structure": {"cell": {"a": 6.389, "b": 13.036, "c": 7.177}, "sites": [["Li", "8g", 0.25, 0.0212, 0.25], ["Pd", "4c", 0.25, 0.25, 0.25], ["P", "8h", 0, 0.1399, 0.5549], ["O", "4e", 0, 0.25, 0.6554], ["O", "8h", 0, 0.0585, 0.7018], ["O", "16j", 0.2003, 0.1352, 0.4351]], "relaxed_in": "r²SCAN", "starting_structure": "a calculated one from the Materials Project"}, "ground_state": {"method": "r²SCAN", "program": "our DFT code", "energy_above_hull_meV_per_atom": 7, "magnetic_order": "none"}, "notes_on_the_results": {"notes": ["The basins leave out 2% of the cell, where the density is under 0.001 electrons per bohr³.", "The remaining notes are on the crystal's structure and ground state.", "The crystal lies 7 meV per atom above another structure of this formula, one built by analogy with a form of Na₂PdP₂O₇, in space group Imma too but with its atoms arranged differently."]}, "run_times": {"this_property": ["Our DFT code, r²SCAN single point with Bader charges (24 atoms, 128 k-points): 32 s on 4 vCPUs (AMD EPYC)."]}}